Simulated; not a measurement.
{"formula": "HfS2", "space_group": "R-3m", "property": "shifts of the vibrations at Γ with pressure", "method": {"name": "harmonic modes at Γ, from force constants by displacements in r²SCAN+rVV10, in cells with 2% less and more volume, with the shape and atoms relaxed", "program": "The DFT code, with our own scripts for the modes and their slopes", "known_error": "In our tests on 14 insulators without moments, half of 62 measured slopes, all under 10 cm⁻¹ per GPa, were met within 0.4, and nine in ten within 1.1."}, "notes": ["A Grüneisen parameter is −d ln ν/d ln V, and a slope is that times the frequency over the bulk modulus, both at zero pressure and 0 K.", "Under 50 cm⁻¹ neither a Grüneisen parameter nor a slope counts as a value, since a small error in the forces can change them much.", "In our tests, two codes' Grüneisen parameters differed by up to 0.15 for lines above 170 cm⁻¹, and mostly by up to 0.4 for those from 90 to 150, and none under 90 was compared. For a line near 90 cm⁻¹ that pressure softens fast, they were −5.9 and −4.4.", "Polar modes are taken at their transverse frequencies.", "The values leave out spin–orbit coupling.", "The remaining notes are on the crystal's structure and ground state.", "The gap in r²SCAN+rVV10 is typically 20 to 30% too narrow, by our tests."], "values": {"highest_mode_slope_cm-1_per_GPa": 6.5, "highest_mode_gruneisen_parameter": 0.56, "least_gruneisen_parameter_of_modes_from_50_cm-1": 0.14, "modes": [{"frequency_cm-1": 20, "symmetry": "Eg", "allowed_in": "Raman", "gruneisen_parameter": null, "slope_cm-1_per_GPa": null, "kinetic_energy_and_motion": "Hf 76%, S 24%"}, {"frequency_cm-1": 44, "symmetry": "A1g", "allowed_in": "Raman", "gruneisen_parameter": null, "slope_cm-1_per_GPa": null, "kinetic_energy_and_motion": "Hf 75%, S 25%"}, {"frequency_cm-1": 156, "symmetry": "Eu", "allowed_in": "infrared", "gruneisen_parameter": 0.6, "slope_cm-1_per_GPa": 3.3, "kinetic_energy_and_motion": "S 74%, Hf 26%; stretches Hf–S"}, {"frequency_cm-1": 161, "symmetry": "Eg", "allowed_in": "Raman", "gruneisen_parameter": 0.9, "slope_cm-1_per_GPa": 5.0, "kinetic_energy_and_motion": "S 76%, Hf 24%; stretches Hf–S"}, {"frequency_cm-1": 262, "symmetry": "Eu", "allowed_in": "infrared", "gruneisen_parameter": 0.23, "slope_cm-1_per_GPa": 2.0, "kinetic_energy_and_motion": "S 100%"}, {"frequency_cm-1": 264, "symmetry": "Eg", "allowed_in": "Raman", "gruneisen_parameter": 0.31, "slope_cm-1_per_GPa": 2.9, "kinetic_energy_and_motion": "S 100%"}, {"frequency_cm-1": 309, "symmetry": "A2u", "allowed_in": "infrared", "gruneisen_parameter": 0.14, "slope_cm-1_per_GPa": 1.5, "kinetic_energy_and_motion": "S 74%, Hf 26%; stretches Hf–S"}, {"frequency_cm-1": 327, "symmetry": "A2u", "allowed_in": "infrared", "gruneisen_parameter": 0.24, "slope_cm-1_per_GPa": 2.7, "kinetic_energy_and_motion": "S 100%"}, {"frequency_cm-1": 333, "symmetry": "A1g", "allowed_in": "Raman", "gruneisen_parameter": 0.47, "slope_cm-1_per_GPa": 5.4, "kinetic_energy_and_motion": "S 75%, Hf 25%; stretches Hf–S"}, {"frequency_cm-1": 335, "symmetry": "A1g", "allowed_in": "Raman", "gruneisen_parameter": 0.56, "slope_cm-1_per_GPa": 6.5, "kinetic_energy_and_motion": "S 100%"}], "bulk_modulus_GPa": 29, "percent_change_of_axes_for_1_percent_of_volume": {"a": 0.12, "c": 0.77}}, "measured": ["Measured on HfS2 (P-3m1): bulk modulus 31.9 GPa."], "structure": {"cell": {"a": 3.632, "c": 35.655}, "sites": [["Hf", "6c", 0, 0, 0.0824], ["S", "6c", 0, 0, 0.2106], ["S", "6c", 0, 0, 0.3755]], "relaxed_in": "r²SCAN+rVV10", "starting_structure": "a calculated one from the Alexandria database"}, "ground_state": {"method": "r²SCAN+rVV10", "program": "dft", "energy_above_hull_meV_per_atom": 0, "magnetic_order": "none"}, "notes_on_the_results": {"notes": ["A separate calculation of its harmonic spectrum, by frozen waves, found no imaginary mode at its own wavevectors."]}, "run_times": {"this_property": ["r²SCAN+rVV10 relaxation in a fixed cell, 5 runs (6 atoms, 338 k-points): from 5 s (3 steps) to 8 s (2 steps) on 16 vCPUs (AMD EPYC), summing to 33 s.", "r²SCAN+rVV10 finite-difference Γ-point phonons with their ground state, 3 runs (6 atoms, 128 k-points): 15 to 17 s each on 16 vCPUs (AMD EPYC), summing to 48 s.", "Together these used 22 vCPU-minutes."]}}